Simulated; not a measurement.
{"what": "Modifying a surface, as before an etch: added S, on bare W(110)", "coverage": "6 S atoms in the cell, which is 7.1 per nm², or 1/2 for each (1×1) cell of the unreconstructed face", "series": "The coverage changes, through 1, 3, 4, 6, 9 and 12 in the cell.", "method": "Plane-wave PAW DFT in our DFT code, with a smooth cutoff centred on 570 eV, a shifted 4×4 mesh, a dipole correction, and Gaussian smearing of 0.2 eV, extrapolated to zero. Slabs and gases were relaxed in r²SCAN+rVV10. RPBE and rev-vdW-DF2 are single points on the r²SCAN+rVV10 structures and lattice, and of those only rev-vdW-DF2 has dispersion. The cell keeps the untreated lattice, so a modified layer can be strained. Energies have no zero-point, thermal or spin–orbit terms, and none is a barrier. Each slab's energy had a search for lower electronic states, spin-polarised ones included. Each gas is the lowest of a few shapes, in each functional's own lowest spin, which needn't be the measured ground state.", "starting_surface": "W₆₀, over 84.8 Å². The slab was cut from the bulk crystal, with 5 atomic layers. The lowest 2 are held at the bulk's places.", "search": "Basin hopping with short anneals, on the learned potentials PET-MAD-XS and PET-MAD-S (1.6), which have no spin, tried 11,809 structures, with the added atoms on the surface, in its bonds and beneath it. The lowest structures at a lower coverage (repeated at other sites) and with other added elements were also tried here, first on a learned potential. The surface's own atoms could move, but none was added or lost. A structure didn't count if a molecule had come off, if two like added atoms had bonded, if one lay among the held atoms, or if it stood over 6 Å above the starting top. DFT calculated 15 of them and relaxed 2, with PET-MAD-S choosing the optimiser's steps. DFT ranked them without spin, apart from the few that had a search for lower states. The lowest in this cell needn't be the real surface's form, nor one that it can reach.", "known_errors": "This kind's check against measurements passed for structures, and missed for energies and levels. In r²SCAN+rVV10, 25 bond lengths of adatoms on metals, Si and Ge were off by a mean 1.3% (0.03 Å), and the commonest site was right in all 30 layers, though for I on Ni(100) the lowest structure was a rebuilt one, and not the measured overlayer. It overbound H, O, Cl and I on metals by a mean 12% of the bond to the free atom (0.41 eV in 14 cases, against a mark of 8%), and by 28% in the four with a halogen. On those 14, rev-vdW-DF2 erred by 12% and RPBE by 5%. They take the lowest calculated coverage, which can be below the measured one. In r²SCAN+rVV10, eight changes of a work function, ionisation energy or electron affinity were off by a mean 38% (0.51 eV, against a mark of 25%), and 11 of 12 measured signs were right. The largest error was 87% (2.6 eV), for O on diamond, where the search found a rebuilt layer that the real surface needn't have. Against nine measured enthalpies of reactions among main-group gases, the bare electronic energies were off by a mean 2% (0.16 eV) in r²SCAN+rVV10, 8% in RPBE, 5% in rev-vdW-DF2 and 2% in HSE06. Against four of tungsten's fluorides, which also lack spin–orbit coupling, r²SCAN+rVV10 overbound by a mean 7% (0.9 eV). Removal energies haven't been checked against measurements, and aren't etch rates. They can jump by several eV between coverages, with how well the hole heals. Of about 1,600 whose remaining atoms another calculation also reached, a fifth were over 10% lower with the rest in its lowest known form. RPBE's removal energies can be far below the others'. In one test each on Si, TiN and HfO₂, relaxing the slabs in RPBE at its own volume raised them by 1, 5 and 19% (up to 0.65 eV), which closed under a fifth of that difference. A second search, twice as hard and from another seed, ended over 0.05 eV a cell above or below the first in 3 of 78 plain overlayers, and in 33 of 76 rebuilt layers. Those 33 differed by a median 3% of the mean reaction energy (0.04 eV), and four by over 10%. On the same structures and one k-point, VASP differed from our DFT code by a mean 0.7% in both 173 reaction energies (0.01 eV) and 100 removal energies (0.03 eV).", "lowest_structure_in_r²SCAN+rVV10": "The added atoms lie on the surface, and break none of its back bonds.", "reaction_energies_eV (negative is downhill)": [{"reaction": "1/2 S₂(g) → S(surface)", "mean_from_the_starting_surface": {"r²SCAN+rVV10": -3.9, "RPBE": -3.17, "rev-vdW-DF2": -3.67}, "methods_on_its_sign": "they agree", "mean_from_4_to_6_in_the_cell": {"r²SCAN+rVV10": -3.56, "RPBE": -2.83, "rev-vdW-DF2": -3.37}}, {"reaction": "S(g) → S(surface)", "mean_from_the_starting_surface": {"r²SCAN+rVV10": -6.32, "RPBE": -5.51, "rev-vdW-DF2": -6.13}, "methods_on_its_sign": "they agree"}, {"reaction": "H₂S(g) → S(surface) + H₂(g)", "mean_from_the_starting_surface": {"r²SCAN+rVV10": -3.08, "RPBE": -2.4, "rev-vdW-DF2": -2.91}, "methods_on_its_sign": "they agree"}], "taking_off_an_atom": {"about": "The energy to take one atom of the surface into the gas, alone or with ligands from within 5 Å. PET-MAD-S ranked up to 12 unlike atoms that have enough within that reach, mostly with only their own and the nearest others, and DFT relaxed what the easiest of those left behind. That had no further search, so each value is an upper bound on its reaction's energy in this cell. A lone atom was taken from a modified site. Bonds and moves are net changes, since a like atom can drop into the hole. Only these products were tried.", "from_this_surface": [{"leaves_as": "W(g)", "its_unpaired_electrons_in_r²SCAN+rVV10": 6, "energy_eV": {"r²SCAN+rVV10": 9.17, "RPBE": 8.21, "rev-vdW-DF2": 9.49}, "methods_on_the_sign": "they agree", "bonds_cut": {"W–W": 6, "W–S": 2}, "net_bonds_gained_by_the_rest": {"W–S": 2}, "atoms_tried": 2, "largest_move_of_the_rest_Å": 1.0}], "from_the_starting_surface": [{"leaves_as": "W(g)", "its_unpaired_electrons_in_r²SCAN+rVV10": 6, "energy_eV": {"r²SCAN+rVV10": 10.45, "RPBE": 9.5, "rev-vdW-DF2": 10.59}, "methods_on_the_sign": "they agree", "bonds_cut": {"W–W": 6}, "atoms_tried": 1, "largest_move_of_the_rest_Å": 0.06}]}, "the_modified_layer": {"about": "All in r²SCAN+rVV10, as means over each group. For the surface's own atoms, two numbers are the values before and after the modification. Bonds are judged by distance. A back bond joins two of the starting surface's atoms, other than H and terminal groups, and counts as broken once it's 25% longer or another atom has gone into it. ICOHP (more negative for a stronger covalent bond, and not a bond energy) and the bond order ICOBI come from our DFT code's own, still provisional projection, and compare only between bonds of the same elements. Bader's charges are left out where their basins are in doubt. Löwdin's depend on the projection, and show only trends.", "added_atoms": [{"atoms": "6 S, bonded to 3 W", "height_over_those_Å": 1.74, "Bader_charge_e": -0.8, "Löwdin_charge_e": -0.22, "S–W": {"length_Å": 2.43, "range_Å": [2.4, 2.48], "ICOHP_eV": -3.4, "ICOBI": 0.55}}], "lowest_and_highest_added_atom_over_the_starting_top_Å": [1.82, 1.82], "mean_distance_to_the_nearest_like_added_atom_Å": {"S": 3.29}, "the_surface's_atoms": [{"atoms": "9 W, bonded to 2 S of the added atoms", "rise_Å": 0.08, "Bader_charge_e": [-0.07, 0.42], "change_of_Löwdin_charge_e": 0.14, "back_bonds_an_atom": {"before": 6.0, "kept": 6.0}, "kept_back_bonds": {"to": "W", "length_Å": [2.717, 2.743], "ICOHP_eV": [-2.6, -2.29], "ICOBI": [0.621, 0.507]}}], "broken_back_bonds_in_the_cell": 0}, "levels_eV": {"work_function_before_and_after": {"r²SCAN+rVV10": [4.93, 4.95], "RPBE": [4.64, 4.72], "rev-vdW-DF2": [5.0, 5.02]}, "its_change": {"r²SCAN+rVV10": 0.01, "RPBE": 0.08, "rev-vdW-DF2": 0.03}}, "other_structures": {"others_that_r²SCAN+rVV10_relaxed_to_within_0.01_to_0.2_eV_a_cell": 1}, "structure": {"about": "Relaxed in r²SCAN+rVV10, in Cartesian Å, and without its 36 deepest atoms.", "cell": [[10.485, 0.0, 0.0], [-3.813, 8.088, 0.0], [0.0, 0.0, 28.0]], "added": ["S 6.86 7.68 12.70", "S 5.91 2.29 12.70", "S 1.14 4.99 12.70", "S -2.10 4.45 12.70", "S 3.62 7.14 12.70", "S 2.67 1.75 12.70"], "others": ["W 7.63 6.07 10.98", "W 6.67 0.67 10.98", "W 1.91 3.37 10.98", "W 1.43 0.67 10.94", "W 7.15 3.37 10.94", "W 2.38 6.07 10.94", "W 5.24 7.41 10.94", "W -0.48 4.72 10.94", "W 4.29 2.02 10.94", "W 0.00 7.41 10.87", "W 4.77 4.72 10.87", "W 9.53 2.02 10.87", "W 8.10 1.35 8.74", "W 6.19 5.39 8.74", "W -1.43 6.74 8.74", "W 0.47 2.70 8.74", "W 1.43 8.09 8.74", "W 3.34 4.05 8.74", "W 0.96 5.37 8.68", "W 5.73 2.68 8.68", "W 6.68 8.07 8.68", "W 3.80 6.76 8.68", "W 8.57 4.06 8.68", "W 2.85 1.37 8.68"]}, "run_times": ["r²SCAN+rVV10 relaxation of the starting surface in our DFT code, with other functionals' single points (60 atoms): 1,754 s on 16 vCPUs (AMD EPYC).", "r²SCAN+rVV10 relaxations of a gas in our DFT code, with other functionals' single points, 5 runs (1 to 3 atoms): 29 to 671 s each on 8 vCPUs (AMD EPYC).", "relaxations with the treatment undone, on the learned potential PET-MAD-S (1.6): 19 s on 32 vCPUs (Intel Xeon 6975P-C).", "r²SCAN+rVV10 relaxations of the surfaces that products leave behind, in our DFT code, with other functionals' single points, 2 runs (59 to 65 atoms): 633 to 845 s each on 32 vCPUs (AMD EPYC).", "basin hopping on the learned potentials PET-MAD-XS and PET-MAD-S (1.6), 2 runs (66 atoms): 530 to 634 s each on 16 vCPUs (AMD EPYC, Intel Xeon).", "r²SCAN+rVV10 relaxations of a coverage's candidates in our DFT code, with other functionals' single points (66 atoms): 1,500 s on 32 vCPUs (AMD EPYC).", "relaxations with a learned potential, and not DFT, 2 runs (66 atoms): 1 s each on one shared H100."]}